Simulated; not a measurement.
{"formula": "Rb2CdP2Se6", "space_group": "P2_1/c", "property": "band gap under pressure", "method": {"name": "r²SCAN+rVV10, from cells of slightly less and more volume with the shape and atoms relaxed, at 0 K", "program": "dft", "known_error": "In our tests of r²SCAN on nine mostly stiff crystals without moments, the gap's dE/d ln V was on average 1.0 eV from the measured one and its dE/dP 7 meV per GPa, though a soft crystal's error per GPa can be many times that."}, "notes": ["The remaining notes are on the crystal's structure and ground state.", "The gap in r²SCAN+rVV10 is typically 20 to 30% too narrow, by our tests."], "caution": "Some of these results are doubtful; see the notes after them.", "structure": {"cell": {"a": 6.638, "b": 12.644, "c": 9.325, "beta": 125.24}, "sites": [["Rb", "4e", 0.2758, 0.1816, 0.5171], ["Cd", "2a", 0, 0, 0], ["P", "4e", 0.351, 0.5409, 0.3732], ["Se", "4e", 0.0446, 0.0713, 0.7331], ["Se", "4e", 0.2423, 0.6801, 0.4522], ["Se", "4e", 0.4707, 0.0729, 0.2587]], "relaxed_in": "r²SCAN+rVV10", "starting_structure": "a calculated one from the Materials Project"}, "values": {"gap_slope_with_pressure_meV_per_GPa": -10.9, "gap_slope_with_log_volume_eV": 0.21, "least_direct_gap_slope_with_log_volume_eV": 0.34, "hydrostatic_bulk_modulus_GPa": 19.4}, "ground_state": {"method": "r²SCAN+rVV10", "program": "dft", "energy_above_hull_meV_per_atom": 0, "band_gap_eV": 2.24, "magnetic_order": "none"}, "notes_on_the_results": {"notes": ["With 2% less and more volume (steps of 0.02 in ln V), and the shape and atoms relaxed, the pressure changes by +0.41 and −0.36 GPa, which is a bulk modulus of 19.4 GPa. Each 1% of volume changes a by 0.13%, b by 0.30% and c by 0.53%, and the angles too.", "The r²SCAN+rVV10 gap changes by −3 meV when squeezed and by +5 meV when stretched, so dE/d ln V is 0.21 eV and dE/dP is −10.9 meV per GPa.", "The least direct gap changes by −7 meV when squeezed and by +7 meV when stretched, so its dE/d ln V is 0.34 eV and its dE/dP is −17.5 meV per GPa.", "A slope of under 1 eV in the volume is within the method's error, so even its sign is unsure."]}, "run_times": {"this_property": ["r²SCAN+rVV10 relaxation in a fixed cell, 9 runs (22 atoms, 60 k-points): from 27 s (3 steps) to 79 s (6 steps) on 16 vCPUs, summing to 7.3 min.", "r²SCAN+rVV10 single point with band energies, 3 runs (22 atoms): from 8 s to 13 s (both of those: 18 k-points, bands at 19 k-points) on 16 vCPUs, summing to 31 s.", "Together these used 2.1 vCPU-hours."]}}